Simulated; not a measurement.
{"material": "amorphous Sn₄₄Ga₂₉In₂₇ oxide", "family": "amorphous oxide semiconductors", "design": {"base": "Sn", "second": "Ga", "second_percent": 29, "third": "In", "third_percent": 27, "fourth": null, "fourth_percent": 0}, "nominal_atomic_percent": {"Ga": 10.66, "In": 9.93, "O": 63.24, "Sn": 16.18}, "method": "One cell of this glass, which learned potentials quenched from the melt and DFT then relaxed. One cell's values scatter about the glass's. Springs kept the hot anions from pairing. So fast a quench leaves more disorder than a real glass has, and the composition may really crystallise or unmix. VASP then calculated the cells in r²SCAN+rVV10 at one k-point, without spin. A cell counts as relaxed if no force is over 0.15 eV/Å. A learned potential proposes how the ions follow a strain or a field, and directions in which it slides are pinned. That can leave one cell's modulus a fifth too high. The moduli are Voigt's averages, an upper bound. Neighbours are counted within 1.32 times the cation's usual distance to its three nearest anions, and their means are over the cations. The mean bond length averages each kind of bond's median. The formation energy is from the elements' crystals and molecules, whose runs had their own cutoff and k-meshes, with no correction. The electrons' responses are plain r²SCAN's. The spectrum is of independent electrons on a finer mesh, with the empty bands raised by HSE06's shift. Tauc's line is fitted where α is 30,000 to 200,000 per cm, and no gap is given where it ends well below the cells' lowest transitions. The index is at 633 nm, from ε∞ in a finite field, with that spectrum's dispersion.", "check_against_measurements": {"summary": "Against measurements on dense films and bulk glasses of oxides and oxynitrides, this method's mean error, and its root-mean-square error in a change, were: density 1% low and 5% (45 cases); Young's modulus 18% low and 21% (29 cases); index 1% high and 3% (34 cases); dielectric constant κ 3% low and 37% (76 cases); Tauc gap 13% low and 23% (31 cases, and 1 with no value). Over amorphous materials of all sorts, they were 1% high and 2% for 50 bond lengths, and 1% high and 13% for 53 coordination numbers. No formation energy or thermal conductivity was compared.", "properties": {"density": {"bar": "met", "least_change_taken_as_resolved": "12%"}, "Young's modulus": {"bar": "missed, with an error in a change of 21% (23% among films), against a bar of 11% and 64% for predicting no change", "least_change_taken_as_resolved": "26%"}, "refractive index": {"bar": "missed, with an error in a change of 4.1% among films, against a bar of 3.5% and 19% for predicting no change", "least_change_taken_as_resolved": "7%"}, "dielectric constant κ": {"bar": "missed, with an error in a change of 37% (45% among films), against a bar of 15% and 90% for predicting no change", "least_change_taken_as_resolved": "57%"}, "mean bond length": {"bar": "missed, with an error in a change of 2.7% among films, against a bar of 2% and 22% for predicting no change", "least_change_taken_as_resolved": "4%"}, "mean coordination number": {"bar": "missed, with an error in a change of 13% (15% among films), against a bar of 10% and 69% for predicting no change", "least_change_taken_as_resolved": "17%"}}}, "atoms_in_the_cell": {"Ga": 12, "In": 10, "O": 65, "Sn": 16}, "density_g_per_cm3": 6.391, "youngs_modulus_gpa": 130.133, "mean_coordination": 5.474, "mean_bond_length_angstrom": 2.053, "formation_energy_ev_per_atom": -1.845, "bulk_modulus_gpa": 117.519, "shear_modulus_gpa": 49.464, "failures": [], "structure_from_the_learned_potential": {"cubic_cell_side_angstrom": 10.857, "positions_angstrom": {"Ga": [[0.003, 2.742, 4.796], [9.705, 6.171, 2.383], [8.947, 2.901, 2.079], [0.755, 1.761, 1.929], [4.605, 8.874, 3.376], [4.907, 4.347, 7.875], [10.463, 8.387, 0.472], [8.558, 10.787, 5.408], [4.624, 7.473, 8.64], [4.326, 5.632, 0.115], [2.384, 7.723, 1.508], [3.786, 1.37, 8.444]], "In": [[6.623, 4.669, 1.845], [1.75, 10.323, 9.855], [5.619, 6.699, 5.198], [8.735, 2.559, 6.996], [5.981, 1.015, 3.031], [3.68, 4.278, 3.406], [2.932, 1.087, 4.275], [6.404, 3.491, 4.977], [9.325, 5.555, 5.775], [7.185, 7.796, 0.085]], "O": [[5.664, 5.086, 3.661], [2.97, 7.783, 7.944], [4.516, 10.622, 3.945], [7.205, 9.577, 8.422], [1.599, 8.242, 3.211], [5.355, 4.842, 6.201], [9.027, 4.528, 7.619], [0.144, 4.307, 5.721], [3.923, 8.822, 1.665], [2.637, 4.959, 5.21], [7.648, 6.703, 9.151], [1.235, 0.414, 3.058], [5.591, 1.264, 8.092], [10.636, 0.399, 9.605], [1.665, 3.685, 10.583], [8.307, 7.301, 1.946], [10.468, 6.29, 4.036], [10.555, 2.855, 3.056], [8.431, 3.649, 5.153], [2.036, 0.95, 8.274], [0.116, 7.274, 9.684], [6.586, 3.739, 8.386], [0.166, 6.605, 1.186], [7.281, 9.424, 5.876], [6.872, 0.404, 10.502], [3.474, 3.188, 7.578], [4.373, 4.119, 1.252], [7.332, 3.686, 0.004], [1.696, 1.284, 0.327], [8.462, 1.87, 8.994], [4.44, 2.567, 9.888], [4.55, 5.657, 9.117], [7.23, 1.25, 6.034], [10.025, 1.283, 5.554], [10.045, 4.376, 10.166], [7.183, 2.689, 2.64], [9.509, 9.307, 4.636], [6.631, 9.409, 1.435], [9.924, 9.357, 2.068], [2.468, 2.635, 2.55], [4.716, 2.464, 4.176], [7.626, 6.658, 5.705], [4.106, 10.491, 6.745], [9.691, 7.311, 7.103], [1.315, 7.62, 5.902], [1.125, 9.451, 7.893], [2.697, 6.499, 0.064], [0.146, 2.546, 7.846], [5.666, 7.747, 7.164], [2.711, 6.045, 2.693], [10.0, 1.969, 0.854], [7.762, 0.067, 3.575], [4.698, 0.98, 1.358], [9.42, 10.611, 7.338], [1.561, 10.343, 5.426], [8.718, 4.709, 2.069], [3.797, 7.914, 4.834], [5.31, 8.386, 10.064], [1.356, 9.01, 0.517], [1.686, 2.221, 5.538], [8.956, 8.98, 10.398], [5.924, 6.235, 0.744], [1.304, 5.433, 8.177], [6.244, 8.13, 3.709], [3.797, 10.715, 9.789]], "Sn": [[0.474, 0.458, 7.087], [8.679, 10.674, 9.338], [5.102, 10.095, 0.3], [1.633, 6.485, 4.306], [0.701, 7.427, 7.814], [0.045, 2.436, 9.916], [2.85, 8.988, 6.337], [0.924, 5.551, 10.333], [6.082, 10.577, 6.956], [3.35, 2.432, 0.689], [8.18, 4.796, 9.34], [6.489, 2.194, 9.725], [7.977, 9.015, 2.976], [1.746, 3.897, 6.858], [0.317, 9.652, 3.651], [7.751, 7.893, 7.306]]}}, "structure_relaxed_by_dft": {"cubic_cell_side_angstrom": 10.856, "positions_angstrom": {"Ga": [[0.028, 2.748, 4.793], [9.712, 6.156, 2.391], [8.957, 2.906, 2.18], [0.762, 1.776, 1.913], [4.602, 8.845, 3.346], [4.918, 4.347, 7.847], [10.455, 8.364, 0.459], [8.573, 10.802, 5.389], [4.636, 7.483, 8.627], [4.319, 5.621, 0.1], [2.365, 7.692, 1.49], [3.78, 1.378, 8.454]], "In": [[6.611, 4.674, 1.83], [1.731, 10.351, 9.871], [5.636, 6.679, 5.173], [8.776, 2.547, 6.995], [5.982, 0.996, 3.046], [3.692, 4.262, 3.425], [2.936, 1.082, 4.293], [6.455, 3.462, 4.955], [9.345, 5.56, 5.774], [7.176, 7.801, 0.079]], "O": [[5.673, 5.069, 3.652], [2.963, 7.842, 7.98], [4.494, 10.6, 3.908], [7.218, 9.591, 8.402], [1.605, 8.245, 3.213], [5.403, 4.83, 6.18], [9.015, 4.536, 7.607], [0.171, 4.319, 5.73], [3.916, 8.802, 1.631], [2.658, 4.957, 5.226], [7.607, 6.721, 9.117], [1.172, 0.467, 3.132], [5.6, 1.26, 8.104], [10.608, 0.403, 9.715], [1.542, 3.605, 10.584], [8.325, 7.304, 1.915], [10.488, 6.296, 4.043], [10.626, 2.953, 3.047], [8.494, 3.631, 5.13], [2.026, 0.959, 8.272], [0.071, 7.235, 9.684], [6.588, 3.712, 8.362], [0.185, 6.58, 1.195], [7.289, 9.44, 5.86], [6.891, 0.403, 10.474], [3.482, 3.189, 7.58], [4.37, 4.112, 1.247], [7.269, 3.727, 10.849], [1.777, 1.202, 0.419], [8.518, 1.936, 9.059], [4.435, 2.579, 9.895], [4.572, 5.662, 9.097], [7.238, 1.278, 6.03], [10.057, 1.245, 5.483], [9.96, 4.41, 10.166], [7.173, 2.691, 2.691], [9.516, 9.287, 4.644], [6.631, 9.435, 1.435], [9.923, 9.358, 2.06], [2.503, 2.626, 2.586], [4.73, 2.435, 4.217], [7.641, 6.654, 5.685], [4.119, 10.495, 6.708], [9.696, 7.337, 7.097], [1.34, 7.598, 5.925], [1.056, 9.469, 7.925], [2.67, 6.45, 0.045], [0.107, 2.531, 7.829], [5.661, 7.755, 7.128], [2.723, 6.034, 2.69], [9.957, 1.973, 0.9], [7.777, 0.071, 3.571], [4.753, 0.997, 1.338], [9.413, 10.72, 7.366], [1.59, 10.316, 5.432], [8.695, 4.71, 2.09], [3.798, 7.881, 4.814], [5.325, 8.409, 10.043], [1.351, 8.985, 0.498], [1.692, 2.194, 5.587], [8.942, 8.965, 10.387], [5.901, 6.263, 0.754], [1.315, 5.437, 8.19], [6.257, 8.124, 3.701], [3.795, 10.714, 9.777]], "Sn": [[0.508, 0.463, 7.04], [8.68, 10.678, 9.356], [5.089, 10.093, 0.296], [1.656, 6.484, 4.311], [0.701, 7.45, 7.834], [10.697, 2.457, 9.894], [2.88, 8.969, 6.319], [0.893, 5.509, 10.325], [6.092, 10.594, 6.945], [3.36, 2.409, 0.709], [8.123, 4.817, 9.305], [6.48, 2.202, 9.741], [7.983, 9.014, 2.964], [1.754, 3.9, 6.876], [0.312, 9.65, 3.64], [7.752, 7.902, 7.276]]}}, "run_times": ["melt and quench on the learned potential PET-MAD-S 1.6 (with VASP's single points, to correct its pressure), 6 runs (98 to 103 atoms): 3,846 to 6,507 s each on 16 vCPUs (AMD EPYC).", "r²SCAN+rVV10 relaxation in VASP, 6 runs (98 to 103 atoms): 1,007 to 6,001 s each on 16 vCPUs (AMD EPYC, Intel Xeon).", "r²SCAN response to a field in VASP, 4 runs (98 atoms): 1,563 to 3,898 s each on 16 vCPUs (AMD EPYC, Intel Xeon).", "r²SCAN+rVV10 force constants in VASP, 4 runs (98 atoms): 1,596 to 2,422 s each on 16 vCPUs (AMD EPYC, Intel Xeon).", "r²SCAN+rVV10 elastic constants in VASP, 6 runs (98 to 103 atoms): 1,935 to 3,781 s each on 16 vCPUs (AMD EPYC, Intel Xeon).", "HSE06 levels in VASP, 4 runs (98 atoms): 235 to 472 s each on 16 vCPUs (AMD EPYC).", "r²SCAN optical spectrum in VASP, 4 runs (98 atoms): 1,704 to 2,450 s each on 16 vCPUs (AMD EPYC)."]}